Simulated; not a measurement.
{"formula": "Cs4AmF10", "space_group": "C2/m", "property": "effective masses", "method": {"name": "r²SCAN without spin–orbit coupling or phonons, as the bare bands' conductivity masses, averaged over each edge's carriers at 300 K", "program": "The DFT code and BoltzTraP2 26.3.1"}, "notes": ["A carrier's mass is the harmonic mean over directions.", "The distance to the next band is the least at one k-point, among the states within 0.1 eV of the edge.", "A density-of-states mass is that of one band with both spins which would hold as many carriers.", "The moments are held in their order, which a real crystal may have lost at 300 K. Another order, even of nearly the same energy, can halve or double a heavy mass.", "Values are capped at 50 mₑ. A heavier mass is only rough, and the interpolation's noise can make it far too light.", "In reality an actinide's 5f bands are much changed by spin–orbit coupling and by correlation, which are left out, so the figures for any edge that is made of them are only a rough guide.", "Coordinates of k are in the reciprocal axes of the conventional cell.", "The remaining notes are on the crystal's structure and ground state.", "Nearly all the compounds of Am from which the hull is built are copies of like elements' compounds, so a missing competing phase is likelier than usual.", "A partly filled 5f shell has several states in r²SCAN, and a calculation can end in one that is up to 0.1 eV per atom above the lowest, with another gap and another ranking of the magnetic orders. An order of the 5f electrons can distort a crystal far more here than it really does: in our tests it strained a cubic one by 3.5%. In our tests against measurement, r²SCAN bound trivalent americium too weakly, by about 0.8 eV for each Am atom, and tetravalent by 0.4. So it can make americium divalent where it really isn't.", "r²SCAN puts the filled 5f levels of americium too high and the empty ones too low, so the real gap may be much wider than r²SCAN's, as it was by 1.5 to 2 eV in our tests of three dioxides.", "r²SCAN can choose the wrong magnetic order, or give one to a crystal that really has none."], "caution": "Some of these results are doubtful; see the notes after them.", "values": {"electron_mass_mₑ": "over 50", "electron_masses_by_direction_mₑ": {"along a": "over 50", "along b": "over 50", "normal to the ab plane": "over 50"}, "electron_density_of_states_mass_mₑ": 16, "effective_density_of_conduction_states_at_300_K_per_cm3": 1.7e+21, "conduction_bottom_at": "zone-boundary point k = (1, 0, −0.5)", "distance_to_the_next_conduction_band_of_its_spin_eV": 0.0, "distance_to_the_conduction_bottom_of_the_other_spin_eV": 1.4, "hole_mass_mₑ": 35, "hole_masses_by_direction_mₑ": {"at 3° from the normal to the ab plane": 15, "along b": "over 50", "at 3° from a": "over 50"}, "hole_density_of_states_mass_mₑ": 12, "effective_density_of_valence_states_at_300_K_per_cm3": 1.1e+21, "valence_top_at": "zone-boundary point k = (1, 0, −0.5)", "distance_to_the_next_valence_band_of_its_spin_eV": 0.47, "distance_to_the_valence_top_of_the_other_spin_eV": 0.65}, "structure": {"cell": {"a": 14.577, "b": 6.276, "c": 10.172, "beta": 132.96}, "sites": [["Cs", "4i", 0.2272, 0, 0.8456], ["Cs", "4i", 0.3894, 0, 0.5893], ["Am", "2a", 0, 0, 0], ["F", "4h", 0, 0.1592, 0.5], ["F", "8j", 0.0672, 0.1988, 0.9053], ["F", "8j", 0.1536, 0.1977, 0.2267]], "relaxed_in": "r²SCAN", "starting_structure": "a guess, made by putting other elements into another crystal's structure, with its cell estimated from like compounds, by learned potentials and a fit to DFT's volumes"}, "ground_state": {"method": "r²SCAN", "program": "dft", "energy_above_hull_meV_per_atom": 21, "magnetic_order": "ferromagnetic", "kind_of_order_is_decided_in_this_method": false}, "notes_on_the_results": {"notes": ["Electrons, whose edge lies at the zone-boundary point k = (1, 0, −0.5): 75 mₑ along a, 200 along b and 230 normal to the ab plane, with a harmonic mean of 130. Their density-of-states mass, that of one band with both spins which would hold as many carriers as all their valleys do, is 16.4 mₑ. At the edge's own wavevector, the next band of its spin lies 0.05 eV higher. Among the states within 0.1 eV of the edge, that vertical distance falls to zero. The other spin's edge lies about 1.40 eV higher.", "Holes, whose edge lies at the zone-boundary point k = (1, 0, −0.5): 14.7 mₑ at 3° from the normal to the ab plane, 75 along b and 260 at 3° from a, with a harmonic mean of 35.2. Their density-of-states mass, that of one band with both spins which would hold as many carriers as all their valleys do, is 12.1 mₑ. At the edge's own wavevector, the next band of its spin lies 0.53 eV lower. Among the states within 0.1 eV of the edge, that vertical distance falls to about 0.47 eV. The other spin's edge lies about 0.65 eV lower.", "The gap of these bands, 1.02 eV, is well under HSE06's, 2.48, so their edges may be other states than the real ones, or have other shapes.", "The remaining notes are on the crystal's structure and ground state.", "The crystal's relaxation began in space group I4/m with 15 atoms in the primitive cell, and didn't keep that symmetry.", "The ground state's moments on americium are the spins alone, without the orbital moments that spin–orbit coupling brings. The real moments on americium, and their order, may be quite different, or they may vanish.", "The magnetic order is undecided, since the lowest states are too close to rank with confidence."], "on_the_method": {"known_error": "We have no test on magnets or on bands as narrow as its electrons' and holes', whose masses depend strongly on the functional, and whose real carriers often hop as small polarons."}}, "run_times": {"this_property": ["r²SCAN single point with band energies, 4 runs (15 atoms, 135 k-points, spin-polarised): from 73 s (bands at 50 k-points) to 3.1 min (bands at 320 k-points) on 16 vCPUs (Intel Xeon), summing to 7.4 min.", "BoltzTraP2, band interpolation and Boltzmann transport (15 atoms, 4 bands, 116 irreducible k-points): 2 s on 4 vCPUs (AMD EPYC).", "Together these used 2.0 vCPU-hours."]}}